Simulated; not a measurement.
{"formula": "GdC6N9", "space_group": "Cmcm", "property": "electric field gradients and quadrupole couplings", "method": {"name": "r²SCAN", "program": "dft", "known_error": "In our tests on 74 crystals, none a known magnet or with a U, 83 quadrupole couplings lay typically 10% from the measured ones, but small ones can be far off, and in four salts with nearly degenerate d orbitals Fe's Mössbauer splittings were mostly 1.6 to 3 times too large."}, "notes": ["The gradients are for atoms at rest. Vzz is the tensor's principal value of largest size. A coupling is the size of eQVzz/h, for the isotope's tabulated quadrupole moment Q (Stone, IAEA, INDC(NDS)-0833, 2021). A site's number counts its element's sites in the structure's order.", "Spin–orbit coupling is left out, which can move the gradients at and beside Gd. In our tests it moved some heavy elements' by next to nothing, and Bi's in Bi₂Se₃ by over half.", "The gradient at Gd is less sure than the known error says: in our tests on three metals, Gd's was 0.4 to 1.6 times the measured one.", "The gradients are those of the magnetic state, whose order, uneven filling of the orbitals or slight distortion can give a site a gradient or an asymmetry that the structure's symmetry forbids. Where it makes a site's atoms differ, the largest is given. An NQR line leaves out the hyperfine field of that order, which would split it.", "The remaining notes are on the crystal's structure and ground state.", "The gap in r²SCAN is typically 20 to 30% too narrow, by our tests.", "r²SCAN can choose the wrong magnetic order, or give one to a crystal that really has none."], "caution": "Some of these results are doubtful; see the notes after them.", "structure": {"cell": {"a": 7.714, "b": 11.497, "c": 10.264}, "sites": [["Gd", "4c", 0, 0.2137, 0.25], ["C", "8g", 0.1452, 0.9123, 0.25], ["C", "16h", 0.1462, 0.3562, 0.5527], ["N", "4c", 0, 0.9692, 0.25], ["N", "8f", 0, 0.3455, 0.0082], ["N", "8g", 0.2199, 0.3668, 0.25], ["N", "16h", 0.2162, 0.1378, 0.0991]], "relaxed_in": "r²SCAN", "starting_structure": "a calculated one from the Materials Project"}, "values": {"sites": {"Gd": {"Vzz_1e21_V_per_m2": -15.6, "asymmetry": 0.16, "isotope": "155Gd", "quadrupole_coupling_size_MHz": 479, "highest_NQR_line_MHz": 240}, "C1": {"Vzz_1e21_V_per_m2": -2.79, "asymmetry": 0.2}, "C2": {"Vzz_1e21_V_per_m2": -2.82, "asymmetry": 0.13}, "N1": {"Vzz_1e21_V_per_m2": 7.92, "asymmetry": 0.6, "Vzz_axis": "along a", "isotope": "14N", "quadrupole_coupling_size_MHz": 3.92, "highest_NQR_line_MHz": 3.52}, "N2": {"Vzz_1e21_V_per_m2": 7.78, "asymmetry": 0.52, "Vzz_axis": "along a", "isotope": "14N", "quadrupole_coupling_size_MHz": 3.85, "highest_NQR_line_MHz": 3.39}, "N3": {"Vzz_1e21_V_per_m2": 2.99, "asymmetry": 0.92, "Vzz_axis": "at 88° to its shortest bond (to C)", "isotope": "14N", "quadrupole_coupling_size_MHz": 1.48, "highest_NQR_line_MHz": 1.45}, "N4": {"Vzz_1e21_V_per_m2": -3.07, "asymmetry": 0.91, "Vzz_axis": "towards a neighbouring C", "isotope": "14N", "quadrupole_coupling_size_MHz": 1.52, "highest_NQR_line_MHz": 1.48}}}, "ground_state": {"method": "r²SCAN", "program": "dft", "energy_above_hull_meV_per_atom": 288, "magnetic_order": "ferromagnetic", "kind_of_order_is_decided_in_this_method": false}, "notes_on_the_results": {"notes": ["By Löwdin's projections, N1's p orbital along the axis of Vzz holds 1.12 electrons, and the two across it 1.47 each on average; N2's p orbital along the axis of Vzz holds 1.12 electrons, and the two across it 1.47 each on average; N4's p orbital along the axis of Vzz holds 1.41 electrons, and the two across it 1.24 each on average. These counts move charge from anions to cations, so they compare only between sites with like neighbours, and to about 0.03 electron. In our tests such counts followed large changes of a gradient, but not always those of about 10%.", "Where the asymmetry is near 1, Vzz's sign and axis say little.", "The remaining notes are on the crystal's structure and ground state.", "The magnetic order is undecided, since the lowest states are too close to rank with confidence.", "The gap depends on the order: in r²SCAN and on the same k-points, another state, with opposed spins and no net moment, has a gap that is 0.05 eV wider."]}, "run_times": {"this_property": ["r²SCAN single point with electric field gradients (32 atoms, 96 k-points, spin-polarised): 38 s on 16 vCPUs (AMD EPYC).", "r²SCAN single point (32 atoms, 96 k-points, spin-polarised): 49 s on 16 vCPUs (AMD EPYC).", "Together these used 23 vCPU-minutes."]}}